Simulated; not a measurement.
{"formula": "P4O10", "space_group": "R3c", "property": "Bader charges", "method": {"name": "r²SCAN+rVV10, with Bader's analysis of the density", "program": "our DFT code", "known_error": "In our tests on over 100 crystals, our DFT code's and VASP's mean charges of an element differed by 0.01 e in the median, and by about 0.3 e at most, in perchlorates, where our DFT code's match a calculation with all the electrons."}, "notes": ["Sites are numbered by element in the order of the structure's list, and are given only where an element's atoms differ by 0.05 e or more.", "A Bader charge is not an oxidation state: in a salt it's usually smaller, and in an alloy it also counts how the atoms share the space.", "Our own script averages the atoms' charges, and gives any maximum of the density on a bond between two like atoms of a non-metal or metalloid to those atoms.", "The remaining notes are on the crystal's structure and ground state.", "A real form can lie above another if it is made at high pressure or temperature. DFT can also misrank two forms, as r²SCAN puts rutile above anatase, and hcp Co above bcc.", "In a crystal of molecules, the gap in r²SCAN+rVV10 was typically 35 to 45% narrower than by G₀W₀ in our tests."], "structure": {"cell": {"a": 9.924, "c": 13.397}, "sites": [["P", "6a", 0, 0, 0], ["P", "18b", 0.0054, 0.1658, 0.1714], ["O", "6a", 0, 0, 0.3927], ["O", "18b", 0.0071, 0.1485, 0.0525], ["O", "18b", 0.0098, 0.3047, 0.2073], ["O", "18b", 0.1475, 0.005, 0.7043]], "relaxed_in": "r²SCAN+rVV10", "starting_structure": "a measured one from the Crystallography Open Database"}, "values": {"mean_charges_e": {"P": 3.83, "O": -1.53}, "charges_of_unlike_sites_e": {"O1": -1.47, "O2": -1.58, "O3": -1.47, "O4": -1.58}, "mean_basin_volumes_Å3": {"P": 3.1, "O": 17.0}}, "ground_state": {"method": "r²SCAN+rVV10", "program": "our DFT code", "energy_above_hull_meV_per_atom": 61, "magnetic_order": "none"}, "notes_on_the_results": {"notes": ["The basins leave out 4% of the cell, where the density is under 0.001 electrons per bohr³.", "The remaining notes are on the crystal's structure and ground state.", "Its volume ends 7% smaller than in the measured structure from which it began. The calculation leaves out thermal and zero-point expansion.", "The crystal lies 61 meV per atom above another structure of this formula, a measured one (COD 2003536) in space group Pnma, whose strongest bonds, judged by their lengths, form layers."]}, "run_times": {"this_property": ["Our DFT code, r²SCAN+rVV10 single point with Bader charges (28 atoms, 108 k-points): 13 s on 16 vCPUs (AMD EPYC)."]}}